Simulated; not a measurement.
{"formula": "HfFeRuGa", "space_group": "I-4m2", "property": "orbital make-up of the electronic states", "method": {"name": "r²SCAN, with Löwdin's projections of the states", "program": "our DFT code", "known_error": "In our tests on 61 crystals, our DFT code and VASP agreed within 0.05 eV on a centre and 1 point on a share nine times in ten, but another choice of orbitals often changes a share by 10 to 60% of itself, and typically moves a centre by 0.1 eV, or by 0.3 for an early metal's d and 0.7 for a metal's p."}, "notes": ["Our DFT code projects the states on free atoms' orbitals, made orthogonal by Löwdin's method, and our own script averages over energy, so counts and shares are approximate.", "A shell's centre is the mean energy of the middle 80% of its filled states, over all its element's atoms, and its marks are the means around their 10% and 90% points. Its count includes its share of the bonds, so a formally empty shell has one too.", "Energies are from the Fermi level, and states are counted down to −12 eV, or −17 for Hf 5d, Ga 4s and Ga 4p. A shell may have gaps between its marks, so its centre is a mean and needn't be a level. Weight in a distant band can pull a mark far out, and the centre too.", "Densities of states are of both spins, and are converged to about 5%, except beside narrow peaks and in dips. Those at the Fermi level are averaged over about 0.1 eV, so beside a steep edge they take in its tail.", "The rest of the states lies in shells that aren't named, such as most elements' outer s, or in no orbital, as between the atoms. Most metals' empty p shells aren't projected on, so their neighbours' counts and shares take in part of that weight.", "These states are calculated without spin–orbit coupling, which would split Hf 5d.", "The remaining notes are on the crystal's structure and ground state.", "r²SCAN puts the magnetic metals Cr, Fe and Co too low in energy beside many of their compounds, so one that has been made can seem unstable, most of all where that element is among its competing phases.", "r²SCAN can give a metal moments that are too large, or that the real one lacks, and can choose the wrong order."], "structure": {"cell": {"a": 4.291, "c": 6.39}, "sites": [["Hf", "2a", 0, 0, 0], ["Fe", "2c", 0, 0.5, 0.25], ["Ru", "2d", 0, 0.5, 0.75], ["Ga", "2b", 0, 0, 0.5]], "relaxed_in": "r²SCAN", "starting_structure": "a calculated one from the Open Quantum Materials Database"}, "values": {"filled_shells": {"Hf 5d": {"electrons_per_atom": 3.1, "centre_eV": -2.78, "lower_mark_eV": -6.0, "upper_mark_eV": -0.8}, "Fe 3d": {"electrons_per_atom": 6.8, "centre_eV": -2.17, "lower_mark_eV": -3.8, "upper_mark_eV": -0.6}, "Ru 4d": {"electrons_per_atom": 7.4, "centre_eV": -2.51, "lower_mark_eV": -4.5, "upper_mark_eV": -1.0}, "Ga 4s": {"electrons_per_atom": 1.1, "centre_eV": -7.47, "lower_mark_eV": -8.8, "upper_mark_eV": -2.9}, "Ga 4p": {"electrons_per_atom": 2.4, "centre_eV": -3.51, "lower_mark_eV": -5.6, "upper_mark_eV": -1.0}}, "states_at_the_fermi_level_per_eV_per_atom": 0.18, "mean_states_per_eV_per_atom_in_ranges_from_the_fermi_level": {"−1.5 to 0 eV": 0.83, "−0.3 to 0 eV": 0.11, "0 to 0.3 eV": 0.72, "0 to 1.5 eV": 0.54}, "shares_at_the_fermi_level_percent": {"Fe 3d": 49, "Ru 4d": 21, "Hf 5d": 13, "Ga 4p": 9, "the rest": 8}, "states_at_the_fermi_level_per_eV_per_atom_of_its_element": {"Hf 5d": 0.092, "Fe 3d": 0.35, "Ru 4d": 0.15, "Ga 4s": 0.003, "Ga 4p": 0.063}}, "ground_state": {"method": "r²SCAN", "program": "our DFT code", "energy_above_hull_meV_per_atom": 169, "magnetic_order": "antiferromagnetic"}, "notes_on_the_results": {"notes": ["Within 1.5 eV of the Fermi level the density of states, per eV and atom and averaged over about 0.1 eV, is highest (1.35) at −0.70 eV. Within 1.5 eV of the Fermi level it is lowest (0.096) at −0.15 eV.", "The remaining notes are on the crystal's structure and ground state.", "The crystal's relaxation began in space group F-43m with 4 atoms in the primitive cell, and didn't keep that symmetry."]}, "run_times": {"this_property": ["Our DFT code, r²SCAN single point with density of states (16 atoms, 7×7×7 k-mesh, 12×12×12 k-mesh for the density of states, spin-polarised): 7.0 min on 16 vCPUs (Intel Xeon)."]}}